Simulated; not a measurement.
{"formula": "Sc8RhGa2", "space_group": "C2/m", "property": "relaxed structure and formation energy", "method": {"name": "r²SCAN", "program": "dft", "known_error": "On alloys and other crystals with few anions or none in our tests, it missed measured formation enthalpies by 0.05 eV per atom and volumes by 1.5% on average. Its competing phases and elements may have used any of our builds. Put on one zero, their energies agreed within 0.13 meV per atom in nine of ten, but about one magnetic run in fifty ended in another state."}, "notes": ["DFT took every step of the relaxation. No distortion of lower symmetry was looked for, except any that an order of spins or orbitals brings, so the crystal may be unstable against one.", "The hull is built from a list of measured and predicted phases of these elements, in the same method. Most of those were relaxed by a learned potential and then loosely by DFT, which in a few left the potential's cell as it was.", "In our tests the cohesive energies of 22 transition metals missed by 0.4 eV per atom on average, and a compound carries its elements' errors in proportion.", "The states at the Fermi level are averaged over about 0.1 eV.", "A label such as Sc1 counts that element's sites, in the structure's order.", "The formation energy is relative to hcp Sc (ferromagnetic in r²SCAN, unlike the real metal; the moments lower that metal by about 40 meV per Sc atom), fcc Rh and α-Ga.", "Our list of phases has no other structure of this formula, so none was compared.", "r²SCAN can give a metal moments that are too large, or that the real one lacks, and can choose the wrong order."], "caution": "Some of these results are doubtful; see the notes after them.", "structure": {"cell": {"a": 16.1, "b": 4.732, "c": 6.692, "beta": 114.56}, "sites": [["Sc", "4i", 0.0941, 0, 0.4333], ["Sc", "4i", 0.1619, 0, 0.9478], ["Sc", "4i", 0.3039, 0, 0.7133], ["Sc", "4i", 0.4808, 0, 0.2109], ["Rh", "2a", 0, 0, 0], ["Ga", "4i", 0.3271, 0, 0.3235]], "relaxed_in": "r²SCAN", "before_relaxation": {"source": "a calculated one from the Alexandria database", "space_group": "C2/m", "cell": {"a": 16.145, "b": 4.808, "c": 6.52, "beta": 113.27}, "sites": [["Sc", "4i", 0.0938, 0, 0.4354], ["Sc", "4i", 0.1574, 0, 0.9468], ["Sc", "4i", 0.3042, 0, 0.7184], ["Sc", "4i", 0.4834, 0, 0.2207], ["Rh", "2a", 0, 0, 0], ["Ga", "4i", 0.3247, 0, 0.3142]]}}, "values": {"formation_energy_eV_per_atom": -0.45, "energy_above_hull_meV_per_atom": 68, "cohesive_energy_eV_per_atom": 4.39, "band_gap_eV": 0.0, "states_at_fermi_level_per_eV_per_atom": 0.51, "unenhanced_sommerfeld_coefficient_mJ_per_K2_per_mol_of_atoms": 1.21, "density_g_per_cm3": 4.31, "volume_Å3_per_atom": 21.08, "magnetic_order": "antiferromagnetic", "kind_of_order_is_decided_in_this_method": true, "net_moment_μB_per_formula_unit": 0.0, "dimensions_of_bonding": 3, "is_polar": false, "nearest_neighbours_Å": {"Sc–Rh": 2.66, "Sc–Ga": 2.78}, "neighbours": {"Sc1": "1 Rh at 2.66 Å, 2 Ga at 2.85 Å and 7 Sc at 2.98 to 3.50 Å", "Sc2": "1 Rh at 2.77 Å, 3 Ga (1 at 2.80 and 2 at 3.03 Å) and 8 Sc at 3.15 to 3.53 Å", "Sc3": "3 Ga (1 at 2.78 and 2 at 3.11 Å) and 10 Sc at 3.11 to 3.56 Å", "Sc4": "2 Rh at 2.84 Å, 2 Ga at 2.87 and 3.36 Å and 8 Sc at 2.98 to 3.66 Å", "Rh": "8 Sc (2 at 2.66, 2 at 2.77 and 4 at 2.84 Å) [distorted cube]", "Ga": "10 Sc at 2.78 to 3.36 Å"}, "lowest_mixture_of_other_formulas": [{"formula": "Sc8RhGa3", "space_group": "P6_3mc", "share_of_atoms": 0.697, "formation_energy_eV_per_atom": -0.615, "structure_is_by_analogy": true}, {"formula": "Sc50Rh13Ga3", "space_group": "Fm-3", "share_of_atoms": 0.167, "formation_energy_eV_per_atom": -0.533, "structure_is_by_analogy": true}, {"formula": "Sc", "share_of_atoms": 0.136}], "energy_above_that_mixture_meV_per_atom": 68}, "notes_on_the_results": {"notes": ["Started from a learned potential's guess instead, DFT relaxes the crystal into another form, which isn't clearly lower."]}, "run_times": {"relaxation_and_ground_state": ["The learned potential PET-MAD, first guess at the structure, which DFT may not use (11 atoms): 11 s on 4 vCPUs (Intel Xeon).", "r²SCAN single point, 5 runs (11 atoms): from 17 s (144 k-points, light settings) to 38 s (48 k-points, spin-polarised) on 4 vCPUs (AMD EPYC), summing to 2.0 min.", "r²SCAN single point, 62 runs: from 9 s (11 atoms, 144 k-points, spin-polarised, light settings) to 1.7 min (22 atoms, 96 k-points, spin-polarised, light settings) on 16 vCPUs (AMD EPYC), summing to 35 min.", "r²SCAN relaxation, 6 runs: from 10 s (11 atoms, 196 k-points, 2 steps) to 2.8 min (22 atoms, 192 k-points, spin-polarised, 7 steps) on 16 vCPUs (AMD EPYC), summing to 8.3 min.", "r²SCAN single point, 4 runs (spin-polarised, light settings): from 87 s (22 atoms, 96 k-points) to 2.8 min (11 atoms, 144 k-points) on 16 vCPUs (AMD EPYC), summing to 8.6 min.", "r²SCAN single point with band energies (22 atoms, 192 k-points, bands at 157 k-points, spin-polarised): 2.1 min on 16 vCPUs (AMD EPYC).", "Together these used 15 vCPU-hours."]}}